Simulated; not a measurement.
{"formula": "Cs3LiCd2F9", "space_group": "P-3m1", "property": "magnetic ordering temperature, exchange couplings and magnons", "method": {"name": "r²SCAN linear response, with a classical Monte Carlo", "program": "The DFT code and UppASD 6.0.2"}, "notes": ["These values belong to the calculated collinear order, which may well not be the real one, and another order would have others.", "The spins are turned slightly, with all the electrons free to relax, and the energy is mapped on E = −Σ J e·e over pairs of unit vectors, so a positive J favours parallel spins.", "The Curie–Weiss temperature is much rougher than an ordering temperature, and can have the wrong sign where couplings compete.", "A coupling's neighbours are the number of such pairs that an atom of its first site has, on average.", "An element's sites are numbered as they come in the structure.", "The remaining notes are on the crystal's structure and ground state.", "Without a U, r²SCAN can turn an insulating oxide or halide with moments into a metal.", "r²SCAN can give a metal moments that are too large, or that the real one lacks, and can choose the wrong order."], "caution": "Some of these results are doubtful; see the notes after them.", "values": {"curie_temperature_K": 84, "mean_field_temperature_K": 180, "curie_weiss_temperature_K": 177, "model_keeps_the_order": true, "magnon_bandwidth_meV": 1450, "mean_spins_with_what_they_induce_μB": {"Cd": 0.14, "F1": 0.08, "F2": 0.08}, "chief_couplings": [{"pair": "Cd–F2", "distance_Å": 2.17, "neighbours": 3, "J_meV": 11.2}, {"pair": "Cd–F2", "distance_Å": 6.62, "neighbours": 3, "J_meV": 1.7}, {"pair": "Cd–F1", "distance_Å": 2.23, "neighbours": 3, "J_meV": 10.0}, {"pair": "F2–F2", "distance_Å": 3.05, "neighbours": 2, "J_meV": 1.4}, {"pair": "F2–F2", "distance_Å": 3.11, "neighbours": 2, "J_meV": 0.6}, {"pair": "F1–F1", "distance_Å": 3.09, "neighbours": 4, "J_meV": 0.6}, {"pair": "F1–F2", "distance_Å": 3.1, "neighbours": 4, "J_meV": 0.6}, {"pair": "F1–F2", "distance_Å": 4.39, "neighbours": 2, "J_meV": 6.9}, {"pair": "Cd–Cd", "distance_Å": 4.45, "neighbours": 3, "J_meV": 3.1}]}, "structure": {"cell": {"a": 6.188, "c": 7.609}, "sites": [["Cs", "1a", 0, 0, 0], ["Cs", "2d", "1/3", "2/3", 0.343], ["Li", "1b", 0, 0, 0.5], ["Cd", "2d", "1/3", "2/3", 0.8256], ["F", "3e", 0.5, 0, 0], ["F", "6i", 0.1645, 0.8355, 0.6683]], "relaxed_in": "r²SCAN", "starting_structure": "a calculated one from the Alexandria database"}, "ground_state": {"method": "r²SCAN", "program": "dft", "energy_above_hull_meV_per_atom": 33, "magnetic_order": "ferromagnetic", "kind_of_order_is_decided_in_this_method": false}, "notes_on_the_results": {"notes": ["No d or f shell in it has a moment of over 0.25 μB, so the model takes the atoms with the largest moments for its spins. Such moments needn't act as rigid spins, so its temperatures may be far off.", "An oxide or a halide without a gap is often a false metal, whose couplings can be far from the real crystal's.", "In this calculation it is a metal.", "All of one atom's couplings add up to: Cd +79.2, F1 +38.3, F2 +28.9 meV. The model fades them out between 12 and 24 Å, and each sum is of the faded ones, though the chief couplings are given whole.", "In the model this order is stable against every small turn, so no spiral, canting or other order lies lower.", "Moments this small change their size as they turn, which the model leaves out, so the temperatures may be wrong by a factor of two or more.", "The magnons are from linear spin-wave theory without anisotropy, and the stiffness D of ħω = Dq² is 483 meV Å², the geometric mean of three principal values that run from 190 to 770. That is an exchange stiffness A of 0.77 pJ/m. But the long waves depend too much on distant couplings for that to be given as a value. The higher magnons would be broadened by the electrons' spin flips. The model holds these small moments at a fixed size, so its magnons may be far off.", "The response is on a k-mesh of 448 points, with a smearing of 0.1 eV.", "A metal's distant couplings converge slowly. In our test on 142 metals of up to 16 atoms, by the force theorem, a k-mesh 1.5 times as fine, with the couplings faded out by 36 Å, changed the mean-field temperature by a median 1%. It changed those stiffnesses and magnon speeds that we would give as values by a median 3%, and one in ten by over 14%, and it reversed the order's stability against small turns in 9 of the metals.", "The remaining notes are on the crystal's structure and ground state.", "The magnetic order is undecided, since a rougher run with opposed spins, which are slight within the atomic spheres, ended near or below parallel spins and wasn't followed up.", "The ground state's Fermi level lies about 0.2 eV below a gap of about 5.3 eV, with 1 hole between them for every 15 atoms."]}, "run_times": {"this_property": ["r²SCAN single point (15 atoms, 72 k-points, spin-polarised, light settings): 12 s on 4 vCPUs (Intel Xeon).", "r²SCAN single point with exchange couplings (15 atoms, 448 k-points, spin-polarised): 4.2 min on 16 vCPUs (Intel Xeon).", "UppASD, classical Heisenberg Monte Carlo temperature scan with the model's ground state and spin waves (11 spins and 13,896 couplings per cell, supercells of some thousands of spins): 13 min on 2 vCPUs (AMD EPYC).", "Together these used 93 vCPU-minutes."]}}